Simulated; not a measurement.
{"material": "Pm-3m Pd₃Sn(111) on C2/m TaSb₂(10-1)", "family": "joints between two conductors", "design": {"substrate": "TaSb2", "film": "Pd3Sn", "fit": 1}, "method": "One abrupt interface between two stoichiometric slabs in vacuum, at 0 K, with the film strained to the substrate. Indices are on the axes of each space group's standard setting. Each crystal was relaxed beforehand in r²SCAN+rVV10 in VASP. The learned potential PET-MAD ranked its faces and endings, and with D3 chose the arrangement, and but for magnetic metals and some other magnets set the film's thinning and inner displacements and each slab's far face, which DFT holds as they are. r²SCAN+rVV10 in our DFT code (PAW, 480 eV, dipole correction) relaxed up to 6 Å on each side of the interface, and the same atoms of each slab alone, for up to three pairs of endings. The values are those of the pair with the highest work of separation less the cost of its two cuts, which is the potential's less what the bare slabs gain in DFT.", "check_against_measurements": {"summary": "The works were compared with published values for 30 pairs. The 6 pairs of solid elements, whose values rest on estimated surface energies, were 0.27 J/m² off (root mean square), but the 24 of a metal on a carbide, nitride or boride, mostly measured as liquid drops and then raised by 28% (the median by which the solid metals' calculated surface energies exceed their liquids' measured surface tensions), were 1.3 J/m² too high on average, and their differences hardly beat predicting none (1.15 against 1.26 J/m²). The work functions of 41 faces, nearly all of elements, were 0.31 eV off, and 0.11 eV too low on average. Works between other compounds, and the distance, are unchecked. About a fifth of the library was added after this comparison: most of its magnets, ordered alloys and semimetals, every crystal of over 24 atoms, and those with Pr, Nd or a noble gas.", "properties": {"work of separation": {"bar": "missed, with an error in a change of 1.18 J/m², against a bar of 0.45 and 1.44 for predicting no change", "least_change_taken_as_resolved": "1.45 J/m²"}, "contact potential": {"bar": "missed, with an error in a change of 0.41 eV, against a bar of 0.30 and 0.82 for predicting no change", "least_change_taken_as_resolved": "0.45 eV"}}}, "warnings": ["Nothing tests how far the two crystals would react in time, or whether this interface could be grown. Other faces, endings or oxygen contents can give very different values."], "caution": "Some of these results are doubtful; see the notes after them.", "substrate": {"formula": "TaSb2", "space_group": "C2/m", "lattice_lengths_A": [10.245, 3.672, 8.328], "face": "(10-1)", "cells_in_the_ending": 1, "outer_planes_before_relaxing": "Sb, Sb at 0.7 Å, Ta at 1.3 Å, Ta at 1.9 Å", "on_the_relaxed_bare_face": "each element's outermost atom lies at a depth of 0.0 Å for Sb and 1.4 Å for Ta", "bare_work_function_eV": 4.9}, "film": {"formula": "Pd3Sn", "space_group": "Pm-3m", "lattice_lengths_A": [3.993, 3.993, 3.993], "face": "(111)", "cells_in_the_ending": 1, "outer_planes_before_relaxing": "Pd₃Sn, Pd₃Sn at 2.3 Å", "on_the_relaxed_bare_face": "each element's outermost atom lies at a depth of 0.0 Å for Sn and 0.1 Å for Pd", "note": "The lattice lengths are the unstrained crystal's, and the bare levels the strained film's.", "bare_work_function_eV": 4.86}, "fit": "4 cells of Pd₃Sn(111) on 3 of TaSb₂(10-1), with [1-21] along [101], in 103.2 Å² and 134 atoms; the film is strained by −2.5% and −4.2% in the plane and +2.9% along its normal", "values": {"work_of_separation_J_per_m2": 1.69, "shortest_distance_across_A": 2.53, "contact_potential_eV": -0.05}, "standard_errors": {}, "definitions": {"work_of_separation_J_per_m2": "The energy to part the interface into two relaxed slabs, with the film still strained.", "shortest_distance_across_A": "The shortest distance between an atom of the substrate and one of the film.", "contact_potential_eV": "The film's work function less the substrate's, on the bare faces that join."}, "search": ["the learned potential PET-MAD, with D3's dispersion, relaxed 32 placings, and has a work of separation of 1.78 J/m² for this one", "TaSb₂ ends, before relaxing and in one cell of its face, in Sb, Sb at 0.7 Å, Ta at 1.3 Å, Ta at 1.9 Å", "Pd₃Sn ends, before relaxing and in one cell of its face, in Pd₃Sn, Pd₃Sn at 2.3 Å"], "other_endings": [], "bonding": "shortest distance across 2.53 Å (Pd–Sb, the film's atom first); contacts within 1.17 times their covalent radii and 0.7 Å of both atoms' shortest: Pd–Sb 12.6 per nm² at 2.53–3.04 Å, Pd–Ta 1.9 per nm² at 2.97–3.32 Å, Sn–Sb 1.0 per nm² at 3.14 Å", "structure": {"cell_A": [[0.0, 9.37, 0.0], [-11.016, 0.0, 0.0], [0.0, 0.0, 35.84]], "symbols": "Sb Sb Ta Ta Sb Sb Sb Sb Ta Ta Sb Sb Sb Sb Ta Ta Sb Sb Sb Sb Ta Ta Sb Sb Sb Sb Ta Ta Sb Sb Sb Sb Ta Ta Sb Sb Sb Sb Ta Ta Sb Sb Sb Sb Ta Ta Sb Sb Sb Sb Ta Ta Sb Sb Pd Pd Pd Sn Pd Pd Pd Sn Pd Pd Pd Sn Pd Pd Pd Sn Pd Pd Pd Sn Pd Pd Pd Sn Pd Pd Pd Sn Pd Pd Pd Sn Pd Pd Pd Sn Pd Pd Pd Sn Pd Pd Pd Sn Pd Pd Pd Sn Pd Pd Pd Sn Pd Pd Pd Sn Pd Pd Pd Sn Pd Pd Pd Sn Pd Pd Pd Sn Pd Pd Pd Sn Pd Pd Pd Sn Pd Pd Pd Sn", "substrate_atoms": 54, "positions_from_the_learned_potential_A": [[-5.51, 2.5, 6.62], [-5.51, 6.29, 7.12], [-7.35, 4.34, 8.05], [-3.67, 1.39, 8.6], [-5.5, 8.53, 8.9], [-5.51, 3.14, 9.92], [-3.67, 5.81, 10.48], [-3.67, 0.31, 11.22], [-5.51, 7.6, 11.81], [-5.51, 4.59, 12.48], [-3.66, 2.49, 12.95], [-7.34, 6.4, 13.79], [-5.52, 8.99, 14.32], [-5.51, 3.6, 15.26], [-7.35, 1.43, 15.56], [-3.73, 7.87, 16.3], [-5.47, 5.76, 17.14], [-5.48, 0.55, 17.45], [-1.84, 2.5, 6.62], [-1.83, 6.29, 7.12], [-3.67, 4.34, 8.05], [-11.02, 1.39, 8.6], [-1.83, 8.53, 8.9], [-1.84, 3.14, 9.92], [-0.0, 5.81, 10.48], [-11.01, 0.31, 11.22], [-1.84, 7.6, 11.81], [-1.83, 4.59, 12.48], [-11.01, 2.48, 12.97], [-3.68, 6.39, 13.78], [-1.84, 8.98, 14.31], [-1.83, 3.63, 15.3], [-3.66, 1.43, 15.51], [-10.97, 7.88, 16.27], [-1.84, 5.91, 17.07], [-1.87, 0.38, 17.42], [-9.18, 2.5, 6.62], [-9.18, 6.29, 7.12], [-0.0, 4.34, 8.05], [-7.34, 1.39, 8.6], [-9.18, 8.53, 8.9], [-9.18, 3.14, 9.92], [-7.34, 5.81, 10.48], [-7.34, 0.31, 11.22], [-9.18, 7.6, 11.81], [-9.18, 4.59, 12.48], [-7.34, 2.48, 12.97], [-11.01, 6.4, 13.77], [-9.16, 8.99, 14.32], [-9.18, 3.61, 15.29], [-0.01, 1.43, 15.57], [-7.33, 7.86, 16.34], [-9.21, 5.84, 17.1], [-9.17, 0.48, 17.47], [-1.85, 2.51, 29.05], [-0.47, 0.17, 29.06], [-10.11, 2.51, 29.05], [-8.73, 0.17, 29.22], [-10.1, 0.93, 26.75], [-0.47, 3.29, 26.75], [-1.85, 0.93, 26.75], [-3.22, 3.28, 26.77], [-7.35, 8.73, 24.4], [-8.73, 1.71, 24.4], [-10.11, 8.73, 24.4], [-0.47, 1.71, 24.4], [-1.85, 2.5, 22.09], [-0.45, 0.14, 22.13], [-10.11, 2.52, 22.1], [-8.71, 0.13, 22.02], [-10.09, 0.95, 19.86], [-0.48, 3.25, 19.72], [-1.84, 0.89, 19.89], [-8.7, 3.3, 19.74], [-7.36, 2.51, 29.05], [-5.98, 0.17, 29.06], [-4.6, 2.51, 29.05], [-3.22, 0.17, 29.22], [-4.59, 0.93, 26.75], [-5.98, 3.29, 26.75], [-7.36, 0.93, 26.75], [-8.73, 3.28, 26.77], [-1.84, 8.73, 24.4], [-3.22, 1.71, 24.4], [-4.6, 8.73, 24.4], [-5.98, 1.71, 24.4], [-7.36, 2.48, 22.04], [-6.01, 0.13, 22.08], [-4.6, 2.5, 22.09], [-3.23, 0.12, 22.11], [-4.6, 0.9, 19.85], [-5.96, 3.28, 19.68], [-7.34, 0.95, 19.56], [-3.21, 3.24, 19.72], [-4.6, 7.2, 29.05], [-3.22, 4.85, 29.06], [-1.84, 7.2, 29.05], [-0.47, 4.85, 29.22], [-1.84, 5.62, 26.75], [-3.22, 7.97, 26.75], [-4.61, 5.62, 26.75], [-5.98, 7.97, 26.77], [-10.11, 4.05, 24.4], [-0.47, 6.39, 24.4], [-1.84, 4.05, 24.4], [-3.22, 6.39, 24.4], [-4.58, 7.18, 22.0], [-3.22, 4.84, 22.03], [-1.85, 7.19, 21.96], [-0.46, 4.84, 22.01], [-1.87, 5.6, 19.62], [-3.29, 7.92, 19.2], [-4.6, 5.61, 19.63], [-0.45, 7.92, 19.69], [-10.11, 7.2, 29.05], [-8.73, 4.85, 29.06], [-7.35, 7.2, 29.05], [-5.98, 4.85, 29.22], [-7.34, 5.62, 26.75], [-8.73, 7.97, 26.75], [-10.11, 5.62, 26.75], [-0.47, 7.97, 26.77], [-4.6, 4.05, 24.4], [-5.98, 6.39, 24.4], [-7.35, 4.05, 24.4], [-8.73, 6.39, 24.4], [-10.09, 7.17, 21.97], [-8.7, 4.84, 22.01], [-7.37, 7.14, 21.98], [-5.98, 4.83, 21.97], [-7.35, 5.58, 19.01], [-8.72, 7.93, 19.29], [-10.08, 5.56, 19.61], [-6.03, 7.89, 19.77]], "relaxed_positions_A": [[-5.51, 2.5, 6.62], [-5.51, 6.29, 7.12], [-7.35, 4.34, 8.05], [-3.67, 1.39, 8.6], [-5.5, 8.53, 8.9], [-5.51, 3.14, 9.92], [-3.67, 5.81, 10.48], [-3.67, 0.31, 11.22], [-5.51, 7.6, 11.81], [-5.51, 4.59, 12.47], [-3.66, 2.5, 12.98], [-7.35, 6.42, 13.76], [-5.51, 9.05, 14.34], [-5.51, 3.67, 15.27], [-7.34, 1.51, 15.62], [-3.71, 7.88, 16.31], [-5.48, 5.8, 17.17], [-5.52, 0.46, 17.44], [-1.84, 2.5, 6.62], [-1.83, 6.29, 7.12], [-3.67, 4.34, 8.05], [-11.02, 1.39, 8.6], [-1.83, 8.53, 8.9], [-1.84, 3.14, 9.92], [-0.0, 5.81, 10.48], [-11.01, 0.31, 11.22], [-1.84, 7.6, 11.81], [-1.83, 4.59, 12.47], [-11.02, 2.49, 13.0], [-3.67, 6.41, 13.76], [-1.86, 9.04, 14.33], [-1.83, 3.68, 15.32], [-3.68, 1.51, 15.6], [-10.99, 7.9, 16.23], [-1.81, 5.93, 17.13], [-1.87, 0.33, 17.45], [-9.18, 2.5, 6.62], [-9.18, 6.29, 7.12], [-0.0, 4.34, 8.05], [-7.34, 1.39, 8.6], [-9.18, 8.53, 8.9], [-9.18, 3.14, 9.92], [-7.34, 5.81, 10.48], [-7.34, 0.31, 11.22], [-9.18, 7.6, 11.81], [-9.18, 4.59, 12.47], [-7.35, 2.5, 12.99], [-11.02, 6.42, 13.74], [-9.16, 9.06, 14.33], [-9.19, 3.66, 15.32], [-0.02, 1.49, 15.64], [-7.34, 7.89, 16.3], [-9.19, 5.92, 17.11], [-9.17, 0.45, 17.48], [-1.84, 2.54, 29.11], [-0.47, 0.19, 29.11], [-10.1, 2.53, 29.11], [-8.73, 0.19, 29.28], [-10.09, 0.96, 26.8], [-0.46, 3.31, 26.8], [-1.85, 0.96, 26.8], [-3.22, 3.3, 26.82], [-7.35, 8.76, 24.46], [-8.72, 1.73, 24.46], [-10.1, 8.76, 24.46], [-0.46, 1.73, 24.46], [-1.84, 2.52, 22.12], [-0.44, 0.17, 22.18], [-10.11, 2.54, 22.12], [-8.71, 0.15, 22.08], [-10.08, 0.97, 19.86], [-0.47, 3.28, 19.72], [-1.8, 0.91, 19.91], [-8.68, 3.32, 19.79], [-7.35, 2.54, 29.11], [-5.97, 0.19, 29.11], [-4.59, 2.53, 29.11], [-3.22, 0.19, 29.28], [-4.59, 0.96, 26.8], [-5.97, 3.31, 26.8], [-7.36, 0.96, 26.8], [-8.72, 3.3, 26.82], [-1.84, 8.76, 24.46], [-3.22, 1.73, 24.46], [-4.59, 8.76, 24.46], [-5.97, 1.73, 24.46], [-7.35, 2.49, 22.06], [-6.0, 0.17, 22.1], [-4.6, 2.51, 22.11], [-3.23, 0.15, 22.16], [-4.58, 0.93, 19.81], [-5.95, 3.32, 19.7], [-7.32, 0.98, 19.51], [-3.21, 3.27, 19.79], [-4.6, 7.22, 29.11], [-3.22, 4.88, 29.11], [-1.84, 7.22, 29.11], [-0.46, 4.87, 29.28], [-1.83, 5.64, 26.8], [-3.22, 7.99, 26.8], [-4.6, 5.64, 26.8], [-5.97, 7.99, 26.82], [-10.1, 4.07, 24.46], [-0.46, 6.41, 24.46], [-1.84, 4.07, 24.46], [-3.22, 6.41, 24.46], [-4.58, 7.2, 22.06], [-3.22, 4.87, 22.07], [-1.85, 7.21, 22.02], [-0.46, 4.86, 22.08], [-1.87, 5.63, 19.68], [-3.26, 7.95, 19.24], [-4.59, 5.65, 19.66], [-0.42, 7.94, 19.82], [-10.1, 7.22, 29.11], [-8.73, 4.88, 29.11], [-7.35, 7.22, 29.11], [-5.97, 4.87, 29.28], [-7.34, 5.64, 26.8], [-8.73, 7.99, 26.8], [-10.11, 5.64, 26.8], [-0.46, 7.99, 26.82], [-4.59, 4.07, 24.46], [-5.97, 6.41, 24.46], [-7.35, 4.07, 24.46], [-8.72, 6.41, 24.46], [-10.08, 7.18, 22.05], [-8.69, 4.86, 22.04], [-7.37, 7.17, 22.05], [-5.97, 4.84, 22.05], [-7.34, 5.63, 19.05], [-8.72, 7.96, 19.32], [-10.05, 5.6, 19.62], [-6.04, 7.92, 19.88]], "largest_force_eV_per_A": 0.061}, "notes_on_the_results": {"warnings": ["TaSb₂ has few states at its Fermi level, which its faces, strain or doping can therefore move, and it's calculated without spin–orbit coupling."]}, "run_times": ["structure search with the learned potential PET-MAD and D3 (134 atoms): 187 s on 16 vCPUs (AMD EPYC).", "r²SCAN+rVV10 relaxation of a slab in our DFT code, 3 runs (54 to 134 atoms): 76 to 944 s each on 16 vCPUs (Intel Xeon).", "r²SCAN+rVV10 single point of a slab in our DFT code (134 atoms): 410 s on 60 vCPUs (AMD EPYC).", "r²SCAN+rVV10 single point of a slab in our DFT code, 2 runs (54 to 80 atoms): 101 to 626 s each on 16 vCPUs (AMD EPYC, Intel Xeon)."]}